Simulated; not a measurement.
{"formula": "TlF4", "space_group": "C2/m", "property": "relaxed structure and formation energy", "method": {"name": "r²SCAN+rVV10", "program": "our DFT code", "known_error": "On layered crystals in our tests, it missed measured formation enthalpies by 0.08 eV per atom and volumes by 1.9% on average; but in 131 F-rich crystals, r²SCAN+rVV10, mostly without a U, made every volume smaller than the measured one, by 6% on average. Its competing phases and elements may have used any of our builds. Put on one zero, their energies agreed within 0.13 meV per atom in nine of ten, but about one magnetic run in fifty ended in another state."}, "notes": ["A learned potential took the relaxation's first steps, and DFT finished it. No distortion of lower symmetry was looked for, except any that an order of spins or orbitals brings, so the crystal may be unstable against one.", "The values with spin–orbit coupling rest on a further run, with no atom moved. All the others leave it out. In our tests on six compounds, our DFT code and VASP differed by 0.01 eV per atom on average in the coupling's effect on the formation energy.", "The hull is built from a list of measured and predicted phases of these elements, in the same method. Most of those were relaxed by a learned potential and then loosely by DFT, which in a few left the potential's cell as it was.", "Without spin–orbit coupling, which lowers free atoms of Tl, Pb, Bi and Po, the cohesive energy is too high.", "A label such as F1 counts that element's sites, in the structure's order.", "The formation energy is relative to hcp Tl and F₂ molecules.", "Our list of phases has no other structure of this formula, so none was compared.", "The gap of a halide in r²SCAN+rVV10 is typically 25 to 35% too narrow, by our tests."], "values": {"formation_energy_eV_per_atom": -1.543, "energy_above_hull_meV_per_atom": 127, "cohesive_energy_eV_per_atom": 2.72, "band_gap_eV": 2.99, "gap_is_direct": false, "least_direct_gap_eV": 3.02, "density_g_per_cm3": 6.04, "volume_Å3_per_atom": 15.43, "magnetic_order": "none", "formation_energy_with_spin_orbit_eV_per_atom": -1.517, "band_gap_with_spin_orbit_eV": 2.99, "least_direct_gap_with_spin_orbit_eV": 3.02, "dimensions_of_bonding": 2, "is_polar": false, "nearest_neighbours_Å": {"F–F": 1.41, "Tl–F": 2.16}, "neighbours": {"Tl": "6 F (2 at 2.16, 2 at 2.19 and 2 at 2.20 Å)", "F1": "2 Tl at 2.20 Å (107° apart)", "F2": "1 F at 1.41 Å", "F3": "2 Tl at 2.16 and 2.19 Å (106° apart)"}, "shortest_distances_of_other_pairs_Å": {"Tl–Tl": 3.47}, "lowest_mixture_of_other_formulas": [{"formula": "TlF3", "space_group": "Pnma", "share_of_atoms": 0.8, "formation_energy_eV_per_atom": -2.064, "structure_is_from": "the Materials Project"}, {"formula": "F2", "space_group": "Cmce", "share_of_atoms": 0.2, "formation_energy_eV_per_atom": -0.092, "structure_is_from": "the Materials Project"}], "energy_above_that_mixture_meV_per_atom": 127}, "structure": {"cell": {"a": 6.077, "b": 10.423, "c": 5.036, "beta": 104.76}, "sites": [["Tl", "4g", 0, 0.1692, 0], ["F", "4i", 0.1205, 0, 0.8187], ["F", "4i", 0.4113, 0, 0.5669], ["F", "8j", 0.1702, 0.2789, 0.7402]], "relaxed_in": "r²SCAN+rVV10", "before_relaxation": {"source": "a calculated one from the Open Quantum Materials Database", "space_group": "C2/m", "cell": {"a": 5.895, "b": 10.13, "c": 4.95, "beta": 104.14}, "sites": [["Tl", "4g", 0, 0.1693, 0], ["F", "4i", 0.1163, 0, 0.7933], ["F", "4i", 0.4064, 0, 0.5714], ["F", "8j", 0.1663, 0.2831, 0.7276]]}}, "notes_on_the_results": {"notes": ["Through its 6 F, Tl shares edges with 3 Tl.", "The strongest bonds, judged by their lengths, form layers and separate F₂ groups, and the shortest contact between those is F–F at 2.42 Å.", "No moments survive from a start with parallel spins.", "The band gap is indirect, from the zone-boundary point k = (0, 1, 0.5) to Γ. The least direct gap lies at Γ. Here k is in the reciprocal axes of the conventional cell."]}, "run_times": {"relaxation_and_ground_state": ["The learned potential PET-MAD, first guess at the structure, which DFT may not use (10 atoms): 17 s on 4 vCPUs (AMD EPYC).", "Our DFT code, r²SCAN+rVV10 single point, 2 runs (10 atoms): 7 s (45 k-points) and 14 s (60 k-points, spin-polarised) on 4 vCPUs (Intel Xeon).", "Our DFT code, r²SCAN+rVV10 relaxation, 2 runs (10 atoms): 7 s (252 k-points, 2 steps) and 9 s (60 k-points, 10 steps) on 16 vCPUs (Intel Xeon).", "Our DFT code, r²SCAN+rVV10 single point with band energies (10 atoms, 80 k-points, bands at 128 k-points): 14 s on 16 vCPUs (Intel Xeon).", "Our DFT code, r²SCAN+rVV10 single point with band energies, 2 runs (10 atoms, 80 k-points): 12 s (bands at 32 k-points) and 15 s (bands at 11 k-points) on 4 vCPUs (Intel Xeon).", "Our DFT code, r²SCAN+rVV10+SOC single point with band energies (10 atoms, 45 k-points, bands at 12 k-points): 7 s on 16 vCPUs (Intel Xeon).", "Together these used 14 vCPU-minutes."]}}